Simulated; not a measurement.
{"formula": "Rh2O3", "space_group": "R-3c", "property": "electric field gradients and quadrupole couplings", "method": {"name": "r²SCAN", "program": "dft", "known_error": "In our tests on 74 crystals, 83 quadrupole couplings of various elements lay typically 10% from the measured ones, and within 25% four times in five, though small ones can be far off."}, "notes": ["The gradients are for atoms at rest. Vzz is the tensor's principal value of largest size. A coupling is the size of eQVzz/h, for the isotope's tabulated quadrupole moment Q (Stone, IAEA, INDC(NDS)-0833, 2021).", "The remaining notes are on the crystal's structure and ground state.", "A real form can lie above another if it is made at high pressure or temperature. DFT can also misrank two forms, as r²SCAN puts rutile above anatase, and hcp Co above bcc."], "caution": "The crystal's structure or ground state is in some doubt; see the notes after the results.", "values": {"sites": {"Rh": {"Vzz_1e21_V_per_m2": 0.136, "asymmetry": 0.0}, "O": {"Vzz_1e21_V_per_m2": -5.36, "asymmetry": 0.28, "Vzz_axis": "at 77° to its shortest bond (to Rh)", "isotope": "17O", "quadrupole_coupling_size_MHz": 3.32, "highest_NQR_line_MHz": 0.981}}}, "structure": {"cell": {"a": 5.139, "c": 13.878}, "sites": [["Rh", "12c", 0, 0, 0.151], ["O", "18e", 0.2998, 0, 0.25]], "relaxed_in": "r²SCAN", "starting_structure": "a calculated one from the Materials Project"}, "ground_state": {"method": "r²SCAN", "program": "dft", "energy_above_hull_meV_per_atom": 7, "magnetic_order": "none"}, "notes_on_the_results": {"notes": ["By Löwdin's projections, O's p orbital along the axis of Vzz holds 1.71 electrons, and the two across it 1.59 each on average. These counts move charge from anions to cations, so they compare only between sites with like neighbours, and to about 0.03 electron. In our tests an imbalance of under 0.2 electron followed the gradient poorly.", "The remaining notes are on the crystal's structure and ground state.", "The crystal lies 7 meV per atom above another structure of this formula, one from the Materials Project in space group Pbca.", "In our tests on compounds of Rh, Ir, Pd, Pt or Au with oxygen or a halogen, so narrow a gap in r²SCAN was typically 45 to 65% narrower than HSE06's, which may itself be too wide."]}, "run_times": {"this_property": ["r²SCAN single point with electric field gradients (10 atoms, 432 k-points): 6 s on 4 vCPUs (AMD EPYC).", "r²SCAN single point (10 atoms, 432 k-points): 8 s on 4 vCPUs (AMD EPYC).", "Together these used 56 vCPU-seconds."]}}